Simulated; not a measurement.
{"formula": "PtGe13Si17P", "space_group": "P1", "property": "electric field gradients and quadrupole couplings", "method": {"name": "r²SCAN", "program": "dft", "known_error": "In our tests on 74 crystals, 83 quadrupole couplings of various elements lay typically 10% from the measured ones, and within 25% four times in five, though small ones can be far off."}, "notes": ["The gradients are for atoms at rest. Vzz is the tensor's principal value of largest size. A coupling is the size of eQVzz/h, for the isotope's tabulated quadrupole moment Q (Stone, IAEA, INDC(NDS)-0833, 2021). A site's number counts its element's sites in the structure's order.", "Spin–orbit coupling is left out, which can move the gradients at and beside Pt. In our tests it moved some heavy elements' by next to nothing, and Bi's in Bi₂Se₃ by over half."], "caution": "Some of these results are doubtful; see the notes after them.", "structure": {"cell": {"a": 6.811, "b": 10.246, "c": 10.298, "alpha": 81.16, "beta": 83.93, "gamma": 71.52}, "sites": [["Pt", "1a", 0.0029, 0.003, 0], ["Ge", "1a", 0.3458, 0.8025, 0.3474], ["Ge", "1a", 0.3504, 0.6703, 0.7218], ["Ge", "1a", 0.3492, 0.2914, 0.8579], ["Ge", "1a", 0.4726, 0.1844, 0.4287], ["Ge", "1a", 0.4858, 0.0526, 0.8064], ["Ge", "1a", 0.4823, 0.6837, 0.9318], ["Ge", "1a", 0.4784, 0.5606, 0.3052], ["Ge", "1a", 0.8447, 0.3563, 0.6653], ["Ge", "1a", 0.863, 0.9712, 0.8035], ["Ge", "1a", 0.8606, 0.6035, 0.9157], ["Ge", "1a", 0.9699, 0.3588, 0.8778], ["Ge", "1a", 0.9776, 0.1169, 0.6182], ["Ge", "1a", 0.9759, 0.5028, 0.4899], ["Si", "1a", 0.3393, 0.5497, 0.105], ["Si", "1a", 0.3365, 0.1726, 0.2231], ["Si", "1a", 0.3502, 0.0404, 0.6032], ["Si", "1a", 0.3491, 0.4198, 0.4789], ["Si", "1a", 0.4658, 0.3173, 0.0614], ["Si", "1a", 0.4724, 0.432, 0.68], ["Si", "1a", 0.4808, 0.8132, 0.5506], ["Si", "1a", 0.48, 0.9408, 0.1723], ["Si", "1a", 0.8281, 0.2225, 0.0545], ["Si", "1a", 0.8482, 0.7394, 0.5343], ["Si", "1a", 0.8464, 0.8751, 0.1561], ["Si", "1a", 0.8472, 0.11, 0.4125], ["Si", "1a", 0.8518, 0.4879, 0.285], ["Si", "1a", 0.9699, 0.8811, 0.3618], ["Si", "1a", 0.9782, 0.7449, 0.7368], ["Si", "1a", 0.9686, 0.2528, 0.2431], ["Si", "1a", 0.9735, 0.636, 0.1179], ["P", "1a", 0.3611, 0.9151, 0.9799]], "relaxed_in": "r²SCAN", "starting_structure": "a calculated one from the Open Quantum Materials Database"}, "values": {"sites": {"Pt": {"Vzz_1e21_V_per_m2": null}, "Ge1": {"Vzz_1e21_V_per_m2": 1.38, "asymmetry": 0.68, "Vzz_axis": "towards a neighbouring Ge", "isotope": "73Ge", "quadrupole_coupling_size_MHz": 6.55, "highest_NQR_line_MHz": 1.05}, "Ge2": {"Vzz_1e21_V_per_m2": 3.54, "asymmetry": 0.13, "Vzz_axis": "towards a neighbouring Ge", "isotope": "73Ge", "quadrupole_coupling_size_MHz": 16.8, "highest_NQR_line_MHz": 2.8}, "Ge3": {"Vzz_1e21_V_per_m2": -2.39, "asymmetry": 0.86, "Vzz_axis": "at 24° to its shortest bond (to Si)", "isotope": "73Ge", "quadrupole_coupling_size_MHz": 11.3, "highest_NQR_line_MHz": 1.77}, "Ge4": {"Vzz_1e21_V_per_m2": 0.86, "asymmetry": 0.63, "Vzz_axis": "towards a neighbouring Si", "isotope": "73Ge", "quadrupole_coupling_size_MHz": 4.08, "highest_NQR_line_MHz": 0.658}, "Ge5": {"Vzz_1e21_V_per_m2": 7.95, "asymmetry": 0.22, "Vzz_axis": "towards a neighbouring P", "isotope": "73Ge", "quadrupole_coupling_size_MHz": 37.7, "highest_NQR_line_MHz": 6.26}, "Ge6": {"Vzz_1e21_V_per_m2": 7.71, "asymmetry": 0.52, "Vzz_axis": "towards a neighbouring P", "isotope": "73Ge", "quadrupole_coupling_size_MHz": 36.5, "highest_NQR_line_MHz": 5.95}, "Ge7": {"Vzz_1e21_V_per_m2": 2.23, "asymmetry": 0.25, "Vzz_axis": "towards a neighbouring Ge", "isotope": "73Ge", "quadrupole_coupling_size_MHz": 10.6, "highest_NQR_line_MHz": 1.76}, "Ge8": {"Vzz_1e21_V_per_m2": -1.76, "asymmetry": 0.74, "Vzz_axis": "towards a neighbouring Si", "isotope": "73Ge", "quadrupole_coupling_size_MHz": 8.35, "highest_NQR_line_MHz": 1.33}, "Ge9": {"Vzz_1e21_V_per_m2": -2.99, "asymmetry": 0.85, "Vzz_axis": "at 14° to its shortest bond (to Si)", "isotope": "73Ge", "quadrupole_coupling_size_MHz": 14.1, "highest_NQR_line_MHz": 2.21}, "Ge10": {"Vzz_1e21_V_per_m2": 2.97, "asymmetry": 0.75, "Vzz_axis": "at 82° to its shortest bond (to Si)", "isotope": "73Ge", "quadrupole_coupling_size_MHz": 14.1, "highest_NQR_line_MHz": 2.23}, "Ge11": {"Vzz_1e21_V_per_m2": 2.82, "asymmetry": 0.95, "Vzz_axis": "towards a neighbouring Ge", "isotope": "73Ge", "quadrupole_coupling_size_MHz": 13.4, "highest_NQR_line_MHz": 2.06}, "Ge12": {"Vzz_1e21_V_per_m2": -1.21, "asymmetry": 0.64, "Vzz_axis": "at 21° to its shortest bond (to Si)", "isotope": "73Ge", "quadrupole_coupling_size_MHz": 5.72, "highest_NQR_line_MHz": 0.921}, "Ge13": {"Vzz_1e21_V_per_m2": 2.21, "asymmetry": 0.34, "Vzz_axis": "towards a neighbouring Ge", "isotope": "73Ge", "quadrupole_coupling_size_MHz": 10.5, "highest_NQR_line_MHz": 1.73}, "Si1": {"Vzz_1e21_V_per_m2": 0.89, "asymmetry": 0.95}, "Si2": {"Vzz_1e21_V_per_m2": 1.41, "asymmetry": 0.54}, "Si3": {"Vzz_1e21_V_per_m2": -1.18, "asymmetry": 0.54}, "Si4": {"Vzz_1e21_V_per_m2": -0.98, "asymmetry": 0.05}, "Si5": {"Vzz_1e21_V_per_m2": 1.2, "asymmetry": 0.69}, "Si6": {"Vzz_1e21_V_per_m2": -1.01, "asymmetry": 0.32}, "Si7": {"Vzz_1e21_V_per_m2": -1.01, "asymmetry": 0.79}, "Si8": {"Vzz_1e21_V_per_m2": 2.54, "asymmetry": 0.57}, "Si9": {"Vzz_1e21_V_per_m2": 2.78, "asymmetry": 0.8}, "Si10": {"Vzz_1e21_V_per_m2": 0.73, "asymmetry": 0.34}, "Si11": {"Vzz_1e21_V_per_m2": -1.28, "asymmetry": 0.99}, "Si12": {"Vzz_1e21_V_per_m2": 1.15, "asymmetry": 0.95}, "Si13": {"Vzz_1e21_V_per_m2": -0.56, "asymmetry": 0.78}, "Si14": {"Vzz_1e21_V_per_m2": 1.1, "asymmetry": 0.8}, "Si15": {"Vzz_1e21_V_per_m2": 0.49, "asymmetry": 0.43}, "Si16": {"Vzz_1e21_V_per_m2": 0.62, "asymmetry": 0.41}, "Si17": {"Vzz_1e21_V_per_m2": -0.66, "asymmetry": 0.72}, "P": {"Vzz_1e21_V_per_m2": -5.53, "asymmetry": 0.09}}}, "ground_state": {"method": "r²SCAN", "program": "dft", "energy_above_hull_meV_per_atom": 66, "magnetic_order": "none"}, "notes_on_the_results": {"notes": ["In 10²¹ V/m², Vzz comes out as +50.3 (asymmetry 0.97) at Pt. That isn't given as a value, since it's what is left of large parts that cancel, on which our codes have disagreed.", "By Löwdin's projections, Ge2's p orbital along the axis of Vzz holds 0.90 electrons, and the two across it 0.94 each on average; Ge5's p orbital along the axis of Vzz holds 0.78 electrons, and the two across it 0.93 each on average; Ge6's p orbital along the axis of Vzz holds 0.78 electrons, and the two across it 0.93 each on average. These counts move charge from anions to cations, so they compare only between sites with like neighbours, and to about 0.03 electron. In our tests an imbalance of under 0.2 electron followed the gradient poorly.", "At Si1, Si2, Si3, Si4, Si5, Si6, Si7, Si8, Si9, Si10, Si11, Si12, Si13, Si14, Si15, Si16, Si17 and P, a coarser mesh of k-points may change the gradient by up to a quarter, or by 0.04 × 10²¹ V/m² where it is small.", "Where the asymmetry is near 1, Vzz's sign and axis say little."]}, "run_times": {"this_property": ["r²SCAN single point with electric field gradients, 2 runs (32 atoms): 34 s (96 k-points) and 64 s (180 k-points) on 16 vCPUs (AMD EPYC).", "r²SCAN single point (32 atoms, 144 k-points): 2.5 min on 16 vCPUs (Intel Xeon).", "Together these used 67 vCPU-minutes."]}}